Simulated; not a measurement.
{"formula": "CaAlSiO4F", "space_group": "C2/c", "property": "point defect", "of": {"defect": "O on F's site"}, "method": {"name": "HSE06 supercell at one k-point, with the atoms held where r²SCAN left them after a search in PBEsol, and corrected for its size", "program": "VASP 6.6.1, with our DFT code for the band gap and the permittivities, and pydefect 0.10.1 for the correction", "known_error": "This sort of defect wasn't checked systematically, but donors' levels deeper than 0.1 eV were 0.3 eV from measured ones on average, and anion vacancies' 0.5 eV."}, "notes": ["Charges from +1 to −1 were calculated, in a supercell of 80 atoms whose images lie 9.8 Å apart. There, at one mean-value k-point, away from Γ, VASP relaxed six defect structures with PBEsol, and then, with r²SCAN, the best at each charge that the defect held. A relaxation stops, often at its first step in the second functional, once it is predicted to gain under 4 meV more in the first or 8 meV in the second, and that gain is counted. One that runs out of steps may have up to 50 meV left. The size correction (after Kumagai and Oba) uses a static permittivity of 7.2 to 12.4 by axis.", "Only the nearest neighbours are listed, so longer bonds may be left out.", "The remaining notes are on the crystal's structure and ground state.", "The gap in r²SCAN is typically 20 to 30% too narrow, by our tests."], "caution": "Some of these results are doubtful; see the notes after them.", "structure": {"cell": {"a": 6.445, "b": 8.503, "c": 6.923, "beta": 114.81}, "sites": [["Ca", "4e", 0, 0.3356, 0.25], ["Al", "4a", 0, 0, 0], ["Si", "4e", 0, 0.6855, 0.25], ["O", "8f", 0.0981, 0.2054, 0.6113], ["O", "8f", 0.196, 0.4345, 0.9075], ["F", "4e", 0, 0.0676, 0.25]], "relaxed_in": "r²SCAN", "starting_structure": "a measured one from the Crystallography Open Database"}, "values": {"host_band_gap_eV": 7.27, "stable_charges": [0, -1], "further_charges_may_be_stable": true, "transition_levels": [{"charges": "0/-1", "above_valence_band_eV": 1.78, "below_conduction_band_eV": 5.49}]}, "ground_state": {"method": "r²SCAN", "program": "our DFT code", "energy_above_hull_meV_per_atom": 0, "magnetic_order": "none"}, "notes_on_the_results": {"notes": ["VASP then ran HSE06 on two of the defect's structures and on the perfect cell, with the atoms held. Those are the states that were stable in r²SCAN or might become so, and the hybrid hasn't tested any other charge. The valence-band top is the perfect cell's highest level, moved by r²SCAN's step from its k-point to the true top, and the gap of 7.3 eV is HSE06's by our DFT code.", "As the Fermi level rises through the gap, the defect's charge goes from 0 to −1. (0/−1) lies 1.78 eV above the valence-band top and 5.49 eV below the conduction-band bottom. No positive state was found to be stable in the gap.", "Counting from the valence-band top, the study from r²SCAN's energies, in the same gap, has (0/−1) at 1.90 eV.", "At a charge of −1, it has 2 Al at 1.73 Å and 1 Ca at 2.16 Å, where F had 2 Al at 1.82 Å and 1 Ca at 2.28 Å. At a charge of 0, with one unpaired electron and 76% of the atoms' spin on one O, it has 2 Al at 1.81 Å and 1 Ca at 2.31 Å, where F had 2 Al at 1.82 Å and 1 Ca at 2.28 Å.", "The study in r²SCAN has these doubts, which the hybrid hasn't tested. A second hole may bond this O to a neighbouring anion, and the search began from few such forms, if any. In our runs most acceptors of this kind with so deep a level also had a stable positive charge, so one may have been missed here, with its level.", "HSE06 often makes so wide a gap too narrow, by a few tenths of an eV or, in the widest, by over 2 eV, so levels may lie further from one edge or both than is given, and one just inside the true gap may be missed."]}, "run_times": {"this_property": ["Our DFT code, r²SCAN single point (16 atoms, 63 k-points): 8 s on 4 vCPUs (AMD EPYC).", "Our DFT code, HSE06 single point (16 atoms, 30 k-points): 19 s on 16 vCPUs (AMD EPYC).", "Our DFT code, r²SCAN single point with band energies (16 atoms, 135 k-points, bands at 4 k-points): 17 s on 4 vCPUs (AMD EPYC).", "Our DFT code, r²SCAN DFPT Γ-point phonons, permittivity and Born charges with their ground state (16 atoms, 63 k-points, further k-points of its own for the field's response): 32 s on 16 vCPUs (AMD EPYC).", "pydefect, finite-size charge corrections, 8 runs: 1 to 4 s each on 4 vCPUs, summing to 18 s.", "Its runs, timed or not, include those on the perfect crystal, and the semilocal search for the defect's structures."]}}